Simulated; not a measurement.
{"fragment": "SiH2I", "formula": "SiH2I", "covered_by": "PF3*, 7 in the cell, or 4.4 a nm²", "face": "MnP-type RhSi(011)", "about": "Part of a network of reactions for the thermal atomic layer deposition of RhSi on itself. The slab was cut from the crystal at rev-vdW-DF2's lattice (a = 5.570, b = 3.107, c = 6.393 Å), and is 7.0 Å thick, with its lowest 50% of atoms held and Si outermost. In rev-vdW-DF2 it had the lowest surface energy of 38 endings of 9 low-index faces that aren't polar, each in its smallest cell, at chemical potentials midway between those of the film's equilibria with its two neighbouring solids. In rev-vdW-DF2's tests of this slab with Cl, CO and an adatom, a finer k-mesh than the energies' moved an energy of adsorption by up to 0.02 eV (1.2%), and more held layers by 0.05 eV (3.8%), where the percentages are of those energies' mean size. The film is taken to be this form of the crystal, though it may grow in another, or be amorphous.", "method": "Plane-wave PAW DFT in our DFT code. rev-vdW-DF2 made the structures and vibrations, from starts that learned potentials proposed, and r²SCAN+rVV10, optB88-vdW and RPBE are single points on those structures. optB88-vdW is close kin to rev-vdW-DF2, so their agreement shows little. RPBE has no dispersion, so it binds large fragments too weakly, to the slab and to each other. A star marks what is adsorbed. Energies are electronic, with no zero-point energy unless they say so. PET-MAD ran with D3 dispersion. The slab is Rh48Si48, with its lowest 48 atoms held, in a cell of 1.58 nm² by 25 Å, with a dipole correction. Its k-mesh is 2×2 shifted for structures and 2×2 shifted for energies, which are extrapolated from a Gaussian smearing of 0.2 eV. Each energy had a search for lower electronic states. rev-vdW-DF2's also tested for a magnet, and the other methods have spin only where it found one. In a bond or a structure the slab's atoms are marked (s) and the layer's (l), and z is from the slab's highest atom under the layer alone. Atoms count as bonded within 1.22 times the sum of their covalent radii plus 0.1 Å, and hollows of different stacking aren't told apart. Wavenumbers are with the slab held still, so by the reduced mass the stretch of a bond to one of its atoms is too low, by up to about half where that atom is much the lighter. The layer is held still too, so the stretch of a heavy atom's bond to one of its light atoms can be several times too low. The layer's copies are spectators, and whatever the equation names is added to them. Every structure has that same count, which stay whole on the slab but are arranged anew, and its energy is taken against the layer alone, as its own search arranged it, which needn't be the lowest way. What is added can squeeze the spectators into the rest of a small cell, which can cost more than on a wide face at this coverage. Only a metal atom that is added, bare or in a complex, may bond to spectators, and not if one of its ligands is their like. Any other bond to one counts as another species, and so as another step. Whether such a layer would form, or last at a process's temperature, isn't tested here.", "the_layer_alone_in_rev-vdW-DF2": {"copies_by_their_bonds": {"P to 1 Rh": 7}}, "known_errors": ["Against 9 binding energies of H, O and small molecules on Ru, Rh and Ir, derived from measurements, the mean absolute error was 0.33 eV (29% of the mean size) in rev-vdW-DF2, 0.49 (43%) in r²SCAN+rVV10, 0.33 (29%) in optB88-vdW and 0.29 (25%) in RPBE. In rev-vdW-DF2, all of them were too strong. RPBE's error is mostly that of NH₃ and two alkanes, which it binds too weakly or not at all. In rev-vdW-DF2, 7 differences between them of over 0.2 eV (0.61 on average) were 25% off, and 100% had the right sign. So rev-vdW-DF2 missed our pass mark (0.2 eV and 25%, with differences under 50% off and 85% right in sign). Trends between faces are barely tested. No measured case had a halogen, a precursor or a large ligand, or was on Mo or a compound.", "That check is of clean faces. Among spectators only two values were checked, water's binding among O on Ru and CO's barrier to burning among O on Rh (with 0.44 of a layer, against the measured 0.5), and the mean absolute error was 0.18 eV (20% of the mean size) in rev-vdW-DF2, 0.33 (37%) in r²SCAN+rVV10, 0.18 (21%) in optB88-vdW and 0.27 (30%) in RPBE. These are too few for a pass.", "A lower arrangement may exist. A fragment that is no step's reactant has seldom had such a start.", "Of 161 random states and tops on covered faces, a search twice as long from another seed found one lower by over 0.1 eV for 29 (18%), by 1.12 eV at most, and only a higher one for 25. It found one for 1 of the 2 that had none.", "In 14 random cases with no spin in the narrower cells, VASP's r²SCAN+rVV10 gave the saddles' heights over their two ends within 0.008 eV of this program's on average (1.0% of their mean size), and 0.04 eV at worst."], "search": "The learned potential PET-MAD relaxed 64 starts, and then 32 changes to the lowest. Some were set aside, as a spectator broke up (7 starts); it broke up (3 starts); it bonded to a spectator (2 starts). Another learned potential relaxed the lowest again. DFT relaxed 5 of the proposed structures.", "reaction": "SiH4(g) + HI(g) → SiH2I* + 1.5 H2(g)", "its_energy_eV": {"covered": {"rev-vdW-DF2": -0.96, "r²SCAN+rVV10": -1.21, "optB88-vdW": -0.95, "RPBE": 0.25, "range": "1.46 eV, 173% of their mean size (0.26 eV without RPBE)", "signs": "differ, but only by RPBE's"}, "clean": {"rev-vdW-DF2": -2.32, "r²SCAN+rVV10": -2.48, "optB88-vdW": -2.23, "RPBE": -1.46}}, "rise_from_the_clean_face_eV": {"rev-vdW-DF2": 1.36, "r²SCAN+rVV10": 1.27, "optB88-vdW": 1.28, "RPBE": 1.7, "range": "0.43 eV, 31% of their mean size (0.09 eV without RPBE)", "signs": "agree"}, "in_rev-vdW-DF2": {"bonded": "Si to 1 Rh and 2 Si; H to 1 Si", "bonded_on_the_clean_face": "Si to 2 Rh; H to 1 Rh; I to 1 Si", "bonds_to_the_slab_Å": {"Si1–Rh(s)": [2.36], "Si1–Si(s)": [2.55, 2.93], "H2–Si(s)": [1.7]}, "own_bonds_Å": {"Si1–H2": 1.68, "Si1–H3": 1.5, "Si1–I4": 2.47}, "bader_charge_e": -0.05, "bader_charges_e": {"Si1": 1.6, "H2": -0.67, "H3": -0.6, "I4": -0.38}, "work_function_eV": {"the_layer_alone": 5.37, "with_it": 5.3}, "wavenumbers_cm-1": "37 49 81 211 220 400 502 692 738 1153 1459 2078", "to_the_nearest_spectators_Å": ["H3–F(l) 2.32", "H2–F(l) 2.42", "H2–F(l) 2.50"], "structure_Å": "Si1 0.00 0.00 1.80; H2 -1.68 -0.06 1.82; H3 -0.06 1.43 2.25; I4 0.54 -1.10 3.94; Rh(s) 0.33 -0.17 -0.54; Si(s) 0.54 2.19 -0.07; Si(s) -1.93 -0.34 0.17; F(l) -1.53 3.20 2.57; F(l) -3.21 -1.50 3.01; F(l) -3.49 1.40 2.74"}, "run_times": ["a search for a fragment's layers with the learned potential PET-MAD (144 atoms): 4,945 s on 16 vCPUs (AMD EPYC).", "anneals by molecular dynamics, and relaxations with a learned potential, and not DFT (124 atoms): 67 s on one shared H100.", "relaxations with a learned potential, and not DFT, 2 runs (124 to 128 atoms): 1 s each on one shared H100.", "rev-vdW-DF2 relaxation of a slab in our DFT code, 9 runs (124 to 128 atoms): 134 to 342 s each on 16 vCPUs (AMD EPYC, Intel Xeon).", "rev-vdW-DF2 single point on a slab in our DFT code, with a search for lower electronic states, 4 runs (124 to 128 atoms): 97 to 439 s each on 16 vCPUs (AMD EPYC, Intel Xeon).", "a search for a fragment's poses with the learned potential PET-MAD (100 atoms): 151 s on 16 vCPUs (Intel Xeon).", "a search for a fragment's poses among spectators with the learned potential PET-MAD (128 atoms): 568 s on 16 vCPUs (Intel Xeon).", "r²SCAN+rVV10 single point on a slab in our DFT code, with a search for lower electronic states, 2 runs (124 to 128 atoms): 171 to 180 s each on 16 vCPUs (AMD EPYC).", "optB88-vdW single point on a slab in our DFT code, with a search for lower electronic states, 2 runs (124 to 128 atoms): 60 to 77 s each on 16 vCPUs (AMD EPYC).", "RPBE single point on a slab in our DFT code, with a search for lower electronic states, 2 runs (124 to 128 atoms): 32 to 39 s each on 16 vCPUs (AMD EPYC).", "rev-vdW-DF2 force constants of an adsorbate by finite differences in our DFT code (128 atoms): 1,077 s on 16 vCPUs (Intel Xeon)."]}